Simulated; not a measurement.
{"formula": "Sc4GaTeSe2", "space_group": "P2/m", "property": "optical response and colour of a metal", "method": {"name": "r²SCAN", "program": "dft", "known_error": "In our tests on 21 metals, its reflectance near 633 nm missed the measured one by 4 percentage points in the median, but by 19 to 28 in copper, TiN and AuAl₂, and in an earlier test by 38 in VN."}, "notes": ["The spectrum is that of independent particles, without local fields or spin–orbit coupling. The free electrons' damping isn't calculated, but taken as 0.1 eV. The transitions between bands are smeared by 0.1 eV, and their lifetimes, which would smooth peaks and dips, are left out.", "A reflectance is a flat surface's at normal incidence, and the colour is that of its mirror reflection in daylight. They and ε are means over polarisations. The film is free-standing and has that mean ε, and the sunlight is AM1.5G. The sphere is far smaller than the wavelength, and a value for a range is a mean over photon energy.", "The lowest plasmon is taken as the first energy at which ε₁ rises through zero with an ε₂ under 2, or under 5 if that zero is sharp. The strongest peak of energy loss can lie far higher. Over 8 eV ε₁ often grazes zero, so the plasmon can be many eV wide, and another zero could have counted. Its energy hasn't been tested against measurement."], "structure": {"cell": {"a": 6.88, "b": 3.908, "c": 6.91, "beta": 108.95}, "sites": [["Sc", "2m", 0.2562, 0, 0.7759], ["Sc", "2n", 0.2463, 0.5, 0.2348], ["Ga", "1a", 0, 0, 0], ["Te", "1f", 0, 0.5, 0.5], ["Se", "1e", 0.5, 0.5, 0], ["Se", "1g", 0.5, 0, 0.5]], "relaxed_in": "r²SCAN", "starting_structure": "a calculated one from the Alexandria database"}, "values": {"unscreened_plasma_energy_of_free_electrons_eV": 3.35, "least_unscreened_plasma_energy_over_polarisations_eV": 2.86, "polarisation_of_plasmon_and_onset": "in the direction in which the crystal conducts best", "lowest_plasmon_eV": 17.21, "interband_onset_eV": null, "reflectance_percent": {"450 nm": 33, "550 nm": 36, "633 nm": 42, "650 nm": 42}, "permittivity_at_633_nm": {"ε1": 0.86, "ε2": 11}, "interband_ε2": {"0.5 eV": 17, "0.75 eV": 20, "1 eV": 19, "1.25 eV": 17, "1.5 eV": 15, "2 eV": 10, "3 eV": 6.6, "5 eV": 8.3}, "colour_CIELAB": {"L*": 67, "a*": 3, "b*": 6, "C*": 7}, "sunlight_absorbed_by_an_opaque_piece_percent": 56, "daylight_through_a_10_nm_film_percent": 44, "width_of_hyperbolic_range_eV": 0.0, "absorption_of_a_small_sphere_in_water_um2_per_um3": {"400 to 700 nm": 22, "700 to 1350 nm": 8.7}, "mean_interband_ε2_from_800_to_2500_nm": 18}, "ground_state": {"method": "r²SCAN", "program": "dft", "energy_above_hull_meV_per_atom": 66, "magnetic_order": "none"}, "notes_on_the_results": {"notes": ["The free electrons' plasma energy is 3.35 eV (3.7 along b, 3.4 at 22° from a and 2.9 at 41° from c). The plasmon is given for light polarised in the direction in which the crystal conducts best. That polarisation's ε₁ first rises through zero at 1.62 eV, but with an ε₂ of 11 that is too damped to count as a plasmon. The lowest zero that is sharp, or has little loss, is the plasmon at 17.21 eV.", "Up to 8 eV, the mean ε₂ of the transitions between bands has local peaks of 20 at 0.8 eV and 8.9 at 5.2 eV. For light polarised in the direction in which the crystal conducts best, the ε₂ of the transitions between bands is already over 1 at 0.3 eV, the lowest energy that is looked at, so no onset is given. A clear window, in which it stays under 1 just above the plasmon, is looked for only where the plasmon lies under 5 eV.", "At 633 nm, depending on the polarisation, the reflectance runs from 39 to 44%, a contrast of 5 points.", "Between 0.5 and 5 eV, a small sphere of it in water absorbs with its most prominent peak at 3.72 eV, where its cross-section for each volume is 34 μm² per μm³ and ε is 0.95 + 5.8i for the polarisation that absorbs most. The sphere's plasmon needs ε₁ near −3.5 and a small ε₂.", "From 0.52 eV to 1.71 eV, ε₁ is negative for one polarisation and positive for another, and that is the widest of several such stretches. But to count as hyperbolic it has to be larger in size than ε₂ in both, and no such range is 0.05 eV wide. Within that stretch it comes nearest at 0.84 eV, where ε is −9.6 + 22i along b and 8.4 + 20i at 35° from a."]}, "run_times": {"this_property": ["r²SCAN single point with independent-particle optics (8 atoms, 336 k-points, 168-point k-mesh for the optics, 124 bands, k·p interpolation between the k-points): 71 s on 4 vCPUs (AMD EPYC)."]}}